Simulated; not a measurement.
{"formula": "Ca2MnAl2Si4BO16", "space_group": "P-1", "property": "refractive index and optical absorption", "method": {"name": "r²SCAN+U by independent particles, moved to HSE06's gap, without excitons, local fields, phonons or spin–orbit coupling", "program": "dft", "known_error": "We have no test on magnets, and in our tests on 54 other crystals with direct gaps over 1.2 eV, it missed the refractive index measured below the gap by 3% on average."}, "notes": ["HSE06 can hold up moments and open a false gap in a compound that is really a metal, as many with one d electron or a mixed valence are.", "The onsets share the error of HSE06's gap. In our tests on 44 magnetic insulators of 3d metals, HSE06 missed the measured gap, mostly an edge of absorption, by 0.7 eV on average, and was usually too wide.", "The remaining notes are on the crystal's structure and ground state.", "In our tests on oxides, the gap in r²SCAN with a U missed measured ones by 0.5 eV on average, and was about as often too wide as too narrow.", "r²SCAN+U can choose the wrong magnetic order, or give one to a crystal that really has none."], "caution": "Some of these results are doubtful; see the notes after them.", "values": {"refractive_index_at_long_wavelengths": 1.78, "electronic_permittivity": 3.18, "refractive_index_at_589_nm": 1.71, "refractive_index_at_589_nm_by_polarisation": {"nearly perpendicular to the ab plane": 1.66, "at 20° from a": 1.71, "at 28° from b": 1.75}, "birefringence_at_long_wavelengths": 0.192, "birefringence_at_589_nm": 0.083, "abbe_number": null, "onset_of_direct_absorption_at_1_per_μm_eV": 1.41, "onset_above_band_gap_eV": 0.01, "onset_of_direct_absorption_at_10_per_μm_eV": 1.41, "direct_absorption_at_589_nm_per_μm": 0, "efficiency_of_an_ideal_solar_cell_0.5_μm_thick_by_direct_absorption_percent": 15.6}, "structure": {"cell": {"a": 7.167, "b": 8.994, "c": 9.205, "alpha": 88.15, "beta": 76.69, "gamma": 82}, "sites": [["Ca", "2i", 0.1863, 0.4227, 0.1025], ["Ca", "2i", 0.245, 0.8894, 0.6605], ["Mn", "2i", 0.2277, 0.6132, 0.4135], ["Al", "2i", 0.0519, 0.2417, 0.7999], ["Al", "2i", 0.353, 0.076, 0.9351], ["Si", "2i", 0.2173, 0.2636, 0.4497], ["Si", "2i", 0.2183, 0.9765, 0.2765], ["Si", "2i", 0.3006, 0.507, 0.7489], ["Si", "2i", 0.3587, 0.7318, 0.9826], ["B", "2i", 0.4644, 0.2111, 0.6333], ["O", "2i", 0.0203, 0.9357, 0.2467], ["O", "2i", 0.0619, 0.3111, 0.6041], ["O", "2i", 0.1003, 0.1848, 0.993], ["O", "2i", 0.1225, 0.4276, 0.8501], ["O", "2i", 0.1369, 0.1299, 0.3745], ["O", "2i", 0.2071, 0.6812, 0.1309], ["O", "2i", 0.2273, 0.6342, 0.6405], ["O", "2i", 0.2375, 0.4018, 0.3374], ["O", "2i", 0.2849, 0.8841, 0.9002], ["O", "2i", 0.3276, 0.1423, 0.7444], ["O", "2i", 0.3246, 0.8551, 0.3815], ["O", "2i", 0.3794, 0.0032, 0.1273], ["O", "2i", 0.3924, 0.5844, 0.8712], ["O", "2i", 0.4255, 0.1881, 0.4848], ["O", "2i", 0.4338, 0.2558, 0.9819], ["O", "2i", 0.4631, 0.3747, 0.6583]], "relaxed_in": "r²SCAN+U (U = 1.7 eV on Mn)", "starting_structure": "a calculated one from the Materials Project"}, "ground_state": {"method": "r²SCAN+U", "program": "dft", "energy_above_hull_meV_per_atom": 77, "magnetic_order": "antiferromagnetic"}, "notes_on_the_results": {"notes": ["Every transition is moved up by 1.14 eV, which makes the least direct gap 1.41 eV, as in HSE06. That is also its band gap, to within 0.02 eV.", "The transition across r²SCAN+U's least direct gap is forbidden or nearly so: its Kane energy 2|p|²/m is under 0.01 eV. No transition at that point up to 3.0 eV higher has a mean Kane energy of 1 eV. But absorption is strong just above that gap, so the transition across the least direct gap doesn't describe the edge.", "Up to 8 eV, the mean ε₂, smoothed by 0.1 eV, has peaks of 0.38 at 1.8 eV and 0.85 at 2.6 eV.", "The mean index rises by 0.4134 from 656 to 486 nm, for an Abbe number of 1.7, which doesn't count, since the crystal absorbs at or near those wavelengths.", "Sunlight (AM1.5G) offers 32.8 mA/cm² above the band gap of 1.40 eV, of which a film 500 nm thick on a mirror, with no reflection at its front, absorbs 15.6. With only the radiative loss of a perfect absorber with that gap, a film's efficiency would be 15.6%. That is as uncertain as the absorption near the edge.", "The shift exceeds the gap that it corrects, so the strength of the absorption near the edge is uncertain. Where that absorption is strong, the index is uncertain too, even at long wavelengths. In a magnet one shift for all transitions is crude, and those within an ion's own shell, which colour many such crystals, are missing."]}, "run_times": {"this_property": ["HSE06 single point with band energies (104 atoms, 6 k-points, bands at 3 k-points, spin-polarised): 3.2 min on 32 vCPUs (Intel Xeon).", "r²SCAN+U single point with independent-particle optics (104 atoms, 40 k-points, 20-point k-mesh for the optics, 637 bands, k·p interpolation between the k-points, spin-polarised): 8.7 min on 16 vCPUs (Intel Xeon).", "r²SCAN+U single point with independent-particle optics (104 atoms, 40 k-points, 1 k-point for the optics, 175 empty bands, spin-polarised): 32 min on 16 vCPUs (Intel Xeon).", "Together these used 13 vCPU-hours."]}}